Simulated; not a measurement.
{"formula": "V2MoTe6", "space_group": "C2/m", "property": "magnetic ground state among collinear orders", "method": {"name": "r²SCAN+rVV10", "program": "dft", "known_error": "On metals of V to Ni other than oxides and halides in our tests, it told rightly whether a magnet has a net moment or is an antiferromagnet in 82 of 96, made strong magnets' net moments 14% too large on average, and gave moments to 13 of 22 that have no magnetic order. Its competing phases and elements may have used any of our builds. Put on one zero, their energies agreed within 0.13 meV per atom in nine of ten, but about one magnetic run in fifty ended in another state."}, "notes": ["The moments are spins alone, and a site's is that within a sphere whose radius is about 0.4 of its atom's shortest bond.", "A label such as Te3 counts that element's sites, in the structure's order.", "The values with spin–orbit coupling rest on a further run, with no atom moved and the spins started along c. All the others leave it out.", "Plain r²SCAN's moments in the antiferromagnetic metals that we tested were about right where the measured ones are large, but 1 to 2 μB too high where those are about 2 μB or less. Plain r²SCAN also gives moments, small or large, to many metals that have no magnetic order."], "caution": "Some of these results are doubtful; see the notes after them.", "values": {"magnetic_order": "antiferromagnetic", "kind_of_order_is_decided_in_this_method": true, "net_moment_μB_per_formula_unit": 0.0, "site_moments_μB": {"V": [1.46, -1.46], "Mo": [1.29, -1.29], "Te3": [0.08, -0.08]}, "with_spin_orbit": {"sizes_of_spin_moments_μB": {"V": 1.47, "Mo": 1.29}}, "without_it_on_the_same_k_points": {"sizes_of_spin_moments_μB": {"V": 1.46, "Mo": 1.29}}, "list_of_orders": [{"order": "the ground state's order (spins opposed in half of the Mo–V pairs at 3.39 Å, none of the V–V pairs at 6.44 Å and none of the Mo–V pairs at 6.65 Å)", "energy_meV_per_magnetic_atom": -74}, {"order": "spins opposed in half of the Mo–V pairs at 3.39 Å, all of the V–V pairs at 6.44 Å and none of the Mo–V pairs at 6.65 Å", "energy_meV_per_magnetic_atom": -67}, {"order": "spins opposed in half of the Mo–V pairs at 3.39 Å, none of the V–V pairs at 6.44 Å and all of the Mo–V pairs at 6.65 Å", "energy_meV_per_magnetic_atom": -65}, {"order": "spins opposed in all of the Mo–V pairs at 3.39 Å, all of the V–V pairs at 6.44 Å and none of the Mo–V pairs at 6.65 Å (0.7 μB on Mo)", "energy_meV_per_magnetic_atom": -60}, {"order": "Mo opposed to V (spins opposed in all of the Mo–V pairs at 3.39 Å, none of the V–V pairs at 6.44 Å and all of the Mo–V pairs at 6.65 Å) (0.7 μB on Mo)", "energy_meV_per_magnetic_atom": -53}, {"order": "parallel spins", "energy_meV_per_magnetic_atom": 0}]}, "structure": {"cell": {"a": 14.607, "b": 3.665, "c": 9.171, "beta": 109.63}, "sites": [["V", "4i", 0.3556, 0, 0.6993], ["Mo", "2a", 0, 0, 0], ["Te", "4i", 0.0116, 0, 0.307], ["Te", "4i", 0.2931, 0, 0.3775], ["Te", "4i", 0.3546, 0, 0.9818]], "relaxed_in": "r²SCAN+rVV10", "starting_structure": "a calculated one from the Open Quantum Materials Database"}, "ground_state": {"method": "r²SCAN+rVV10", "program": "dft", "energy_above_hull_meV_per_atom": 117}, "notes_on_the_results": {"notes": ["By their coarse meshes of k-points, the list's energies can be several meV off.", "Spins are opposed in half of the Mo–V pairs at 3.39 Å and in all of the Mo–Mo pairs at 3.66 Å. The spins form alternating (111) layers, 3.2 Å apart.", "This is the lowest state found from 22 collinear starts. The list's distances and energies, per V or Mo atom, are from rougher runs with fewer k-points, on one structure close to the final one. With the two compared states relaxed and with the full k-points, this state lies 11.6 meV per V or Mo atom below the state that parallel spins led to. Some spins of a parallel start turned over by themselves, so there is no relaxed parallel state to compare with. The list leaves out further states, from −35 up.", "By our own fit to the orders' energies, the Mo–V pairs at 3.39 Å favour opposed spins, yet this order has half of them parallel. So a non-collinear order, which this search leaves out, may be lower on the undistorted crystal, although this order's distortion can make up for that.", "In its magnetic order, a distortion strains the crystal by up to 0.9% and shifts atoms by up to 0.03 Å, which is averaged out in the structure that is given."]}}